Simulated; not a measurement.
{"material": "amorphous SiO₂/largely crystalline HfO₂ with an oxide layer of 75% Ta and 25% Sn", "family": "dipole layers between amorphous silica and largely crystalline hafnia", "design": {"dopant": "Ta", "codopant": "Sn", "share": 25}, "added_cations_1e14_per_cm2": {"Sn": 1.81, "Ta": 5.44}, "method": "Learned potentials made this structure. NEP89 quenched the two films, and PET-MAD relaxed them, and then, with every mass set to 25 u, melted the middle of the stack at 5000 K, held it at 3200 K for 4.5 ps, cooled it to 1400 K in 9 ps and then to 100 K, and relaxed it. r²SCAN at 500 eV (PAW, Γ point, dipole correction) then relaxed it for up to 12 steps, towards 0.12 eV/Å. Atoms tagged 0 stayed where the potentials put them, and those tagged 2 moved as one body. The undoped stacks' and crystalline oxides' values were calculated beforehand in the DFT code, with the same PAW files. A threshold shift is the vacuum step of a blank, which is the same stack with a layer of HfO₂, less this stack's.", "check_against_measurements": "This method missed its check: for six elements, differences between mean shifts were 0.32 V off, where 0.25 was allowed and predicting no change gives 0.44. That supports a large change's direction, and not its size. The other quantities are unchecked. No measured shift was compared for Sn.", "limits": "There is no silicon channel, gate metal or fixed charge, and the layer was put at the interface by hand. The potentials have no explicit long-range electrostatics. PET-MAD's energies favour large dipoles more than r²SCAN's do, so it probably exaggerates differences between layers. The slab's free faces can set its gap. The melt's height is fixed by an assumed volume for each oxide, which the added thickness mostly repeats.", "note": "This is one small glass. Its step scatters from glass to glass by 0.6 to 1.2 V, depending on the layer, so only the mean of many is a prediction. A state's shares are as the DFT code divides it among the atoms, and another division would give other shares.", "zero_of_the_shifts": "The blank only adds HfO₂ to HfO₂, which should shift nothing, yet its vacuum step lies 0.26 ± 0.05 V from that of the stack with no layer, for an unknown cause. So the zero of these shifts is unsure by about that much, and those from the blank were mostly more negative than the measured ones. This layer's mean shift is negative from the blank and positive from the stack with no layer, so the calculation doesn't show which way it moves a threshold.", "threshold_shift_of_all_cells_V": {"mean": -0.155, "standard_error": 0.073, "cells": 118, "mean_from_the_stack_with_no_layer": 0.145}, "r2SCAN": {"vacuum_step_hafnia_less_silica_eV": -1.634, "slab_gap_eV": 0.976, "highest_filled_state_shares": {"Si": 0.03, "O": 0.95, "Hf": 0.0, "Ta": 0.0, "Sn": 0.01}, "lowest_empty_state_shares": {"Si": 0.0, "O": 0.53, "Hf": 0.04, "Ta": 0.04, "Sn": 0.39}, "threshold_shift_V": -0.278, "largest_force_left_eV_per_angstrom": 0.691, "dopants": {"Sn": {"effective_coordination_number": 4.34, "oxygen_bond_angstrom": 1.996, "share_of_its_oxygens_on_Si": 0.12, "share_of_its_oxygens_on_Hf": 0.62}, "Ta": {"effective_coordination_number": 4.87, "oxygen_bond_angstrom": 1.912, "share_of_its_oxygens_on_Si": 0.19, "share_of_its_oxygens_on_Hf": 0.38}}, "Si_O_Si_bridges": 46, "oxygens_on_one_Si": 5, "O_O_bonds": 0}, "structure_from_the_learned_potentials": {"cell_angstrom": [10.5, 10.5, 30.0], "elements": "Si Si O O O O Si Si O Si Si Si O O Si O O O O O Si Si Si O Si Si O O Si Si O Si O O O O O Si Si O O O O O O O O O O O Si O Si O O O Si O O O Si O O O O O O O O Si Si O O O O O O O O Hf Hf O Hf Hf O O Hf O O Hf Hf O O O Hf O O O O O O O Hf O O Hf Hf Hf Hf O O Hf Hf O O O Hf Hf O O O O O O Hf O O Hf Hf O O O O Hf O O Hf O O O Hf O Hf O O O Ta O O O O O O Sn Sn O O Ta O O Ta O O O Ta O O O Ta Ta O", "tags": "010100010111011111010101011000001110111100011011101101011010000110011010122222112222222112211212121211111112222112212221112122121212211111221111111111111111111111111111111", "positions_angstrom": [[0.085, 1.847, 6.438], [1.022, 8.118, 9.484], [5.733, 1.923, 9.1], [1.328, 2.896, 11.558], [9.48, 2.924, 5.807], [9.494, 8.159, 6.378], [8.336, 3.964, 6.433], [0.865, 9.524, 12.34], [6.788, 7.422, 6.148], [2.972, 2.954, 11.522], [6.869, 2.163, 10.251], [3.58, 0.224, 13.046], [6.843, 3.628, 5.859], [3.271, 6.929, 11.528], [4.444, 8.052, 11.408], [9.127, 10.128, 15.128], [8.215, 7.663, 13.074], [9.787, 9.916, 12.222], [8.656, 5.58, 6.329], [7.09, 5.336, 12.989], [0.212, 9.227, 6.729], [0.224, 4.067, 11.347], [4.4, 2.756, 8.705], [9.558, 7.251, 15.407], [8.275, 7.118, 6.81], [8.725, 7.223, 9.896], [1.266, 8.807, 10.919], [4.267, 8.167, 5.366], [3.259, 9.254, 6.117], [3.869, 7.798, 8.485], [1.657, 8.867, 6.005], [5.261, 3.991, 6.12], [9.341, 4.108, 12.234], [8.189, 5.942, 10.687], [0.777, 8.611, 13.711], [4.216, 2.88, 5.495], [5.77, 7.431, 12.085], [6.52, 0.84, 12.988], [6.761, 6.928, 13.238], [3.542, 3.187, 9.994], [1.594, 2.156, 5.889], [10.28, 0.24, 6.242], [2.362, 7.375, 8.913], [4.743, 8.101, 9.804], [1.895, 0.186, 12.601], [8.092, 7.309, 8.43], [8.346, 1.72, 9.696], [3.65, 1.707, 12.196], [7.018, 3.67, 10.862], [3.715, 9.208, 7.687], [7.912, 4.728, 11.713], [8.286, 8.578, 10.662], [5.203, 6.975, 6.046], [7.156, 6.194, 16.883], [8.313, 3.641, 8.014], [7.285, 9.936, 12.889], [8.425, 9.051, 12.219], [0.012, 2.103, 8.039], [10.323, 7.05, 9.681], [4.516, 6.73, 7.485], [3.172, 1.799, 6.166], [5.078, 5.465, 5.42], [3.427, 1.845, 7.777], [1.065, 5.44, 11.726], [10.113, 3.807, 9.862], [3.462, 0.288, 5.609], [4.916, 3.97, 7.732], [5.133, 0.671, 13.704], [6.411, 1.242, 11.442], [9.313, 2.744, 8.908], [2.564, 5.739, 12.321], [0.502, 9.185, 8.347], [6.235, 3.521, 16.207], [4.424, 4.027, 22.821], [1.948, 2.272, 24.578], [4.757, 5.777, 24.632], [10.007, 2.27, 24.633], [1.948, 5.774, 24.579], [5.618, 7.455, 18.627], [9.625, 5.751, 19.522], [3.314, 9.274, 23.106], [7.197, 9.276, 24.577], [5.902, 7.523, 24.207], [0.65, 4.019, 24.208], [4.424, 0.525, 22.822], [1.896, 7.525, 22.62], [0.649, 7.52, 24.207], [4.404, 8.991, 16.945], [8.787, 4.194, 15.238], [0.653, 0.52, 24.208], [8.565, 9.273, 23.105], [0.063, 0.798, 19.445], [5.226, 3.969, 18.814], [9.677, 0.521, 22.82], [5.429, 2.269, 17.716], [7.147, 7.52, 22.62], [2.584, 2.24, 20.846], [1.948, 9.272, 24.578], [0.649, 9.256, 20.844], [7.198, 5.776, 24.58], [10.084, 5.422, 17.512], [3.159, 9.31, 20.919], [6.738, 3.877, 20.409], [7.051, 2.223, 18.942], [5.822, 9.232, 20.553], [1.726, 7.511, 20.514], [1.806, 4.105, 20.523], [3.313, 5.776, 23.106], [5.899, 0.523, 24.208], [4.756, 9.273, 24.632], [7.194, 2.272, 24.577], [4.331, 9.184, 19.142], [9.653, 9.178, 19.455], [10.007, 5.771, 24.63], [1.897, 4.023, 22.622], [5.779, 5.763, 20.536], [8.564, 2.27, 23.106], [8.564, 5.771, 23.105], [4.754, 2.277, 24.634], [8.331, 9.227, 21.016], [0.31, 7.484, 19.123], [3.1, 7.468, 19.04], [9.674, 4.019, 22.822], [8.392, 2.178, 20.957], [3.314, 2.276, 23.105], [7.146, 0.522, 22.621], [0.126, 3.628, 19.577], [5.899, 4.024, 24.209], [9.146, 2.299, 19.055], [7.144, 4.025, 22.622], [8.286, 5.813, 21.067], [1.897, 0.526, 22.621], [9.675, 7.522, 22.818], [6.965, 7.496, 20.488], [7.424, 1.957, 13.809], [3.161, 5.714, 20.93], [6.694, 0.689, 20.436], [2.655, 10.35, 18.562], [4.425, 7.525, 22.819], [10.007, 9.271, 24.632], [1.812, 0.4, 20.366], [0.62, 5.774, 20.903], [4.279, 5.76, 19.124], [5.703, 2.272, 21.073], [9.743, 9.238, 17.362], [2.631, 4.47, 18.686], [0.163, 8.98, 15.485], [4.082, 9.467, 12.037], [8.258, 4.256, 19.032], [2.641, 6.267, 13.875], [1.169, 10.43, 16.078], [1.8, 4.648, 15.971], [8.153, 0.092, 18.783], [3.108, 10.495, 16.444], [1.676, 3.081, 17.329], [7.054, 8.922, 16.623], [3.377, 4.344, 12.29], [8.239, 10.379, 16.814], [3.586, 1.928, 16.839], [6.027, 7.194, 14.68], [2.588, 6.249, 15.731], [8.371, 7.46, 19.107], [3.24, 10.074, 14.543], [1.566, 7.677, 16.245], [8.866, 5.795, 16.241], [4.216, 6.203, 16.717], [8.965, 1.898, 16.865], [6.668, 1.052, 16.387], [7.674, 2.648, 15.536], [5.8, 7.553, 16.576], [5.205, 0.54, 18.861]]}, "structure_after_r2SCAN": {"cell_angstrom": [10.5, 10.5, 30.0], "elements": "Si Si O O O O Si Si O Si Si Si O O Si O O O O O Si Si Si O Si Si O O Si Si O Si O O O O O Si Si O O O O O O O O O O O Si O Si O O O Si O O O Si O O O O O O O O Si Si O O O O O O O O Hf Hf O Hf Hf O O Hf O O Hf Hf O O O Hf O O O O O O O Hf O O Hf Hf Hf Hf O O Hf Hf O O O Hf Hf O O O O O O Hf O O Hf Hf O O O O Hf O O Hf O O O Hf O Hf O O O Ta O O O O O O Sn Sn O O Ta O O Ta O O O Ta O O O Ta Ta O", "tags": "010100010111011111010101011000001110111100011011101101011010000110011010122222112222222112211212121211111112222112212221112122121212211111221111111111111111111111111111111", "positions_angstrom": [[0.085, 1.847, 6.438], [1.018, 8.101, 9.463], [5.733, 1.923, 9.1], [1.312, 2.641, 11.498], [9.48, 2.924, 5.807], [9.494, 8.159, 6.378], [8.336, 3.964, 6.433], [0.892, 9.256, 12.434], [6.788, 7.422, 6.148], [2.961, 2.644, 11.458], [6.89, 2.054, 10.222], [3.602, -0.082, 13.067], [6.843, 3.628, 5.859], [3.348, 6.616, 11.639], [4.477, 7.777, 11.427], [9.244, 9.273, 15.122], [8.242, 7.428, 13.154], [9.807, 9.651, 12.459], [8.656, 5.58, 6.329], [7.194, 5.078, 13.001], [0.212, 9.227, 6.729], [0.264, 3.866, 11.34], [4.4, 2.756, 8.705], [9.93, 6.354, 15.16], [8.275, 7.118, 6.81], [8.761, 7.105, 9.874], [1.267, 8.767, 10.927], [4.267, 8.167, 5.366], [3.259, 9.254, 6.117], [3.869, 7.798, 8.485], [1.657, 8.867, 6.005], [5.261, 3.991, 6.12], [9.39, 3.899, 12.234], [8.262, 5.802, 10.682], [0.919, 8.092, 13.63], [4.216, 2.88, 5.495], [5.836, 7.165, 12.051], [6.486, 0.571, 12.902], [6.817, 6.647, 13.195], [3.532, 3.138, 9.998], [1.594, 2.156, 5.889], [10.28, 0.24, 6.242], [2.362, 7.375, 8.913], [4.732, 7.949, 9.839], [1.882, -0.117, 12.947], [8.092, 7.309, 8.43], [8.376, 1.666, 9.664], [3.546, 1.265, 11.945], [7.036, 3.539, 10.869], [3.715, 9.208, 7.687], [7.996, 4.555, 11.672], [8.357, 8.418, 10.728], [5.203, 6.975, 6.046], [7.35, 5.399, 16.588], [8.313, 3.641, 8.014], [7.162, 9.619, 12.843], [8.432, 8.815, 12.295], [0.012, 2.103, 8.039], [10.362, 6.983, 9.658], [4.516, 6.73, 7.485], [3.172, 1.799, 6.166], [5.078, 5.465, 5.42], [3.427, 1.845, 7.777], [1.136, 5.194, 11.768], [10.13, 3.785, 9.858], [3.462, 0.288, 5.609], [4.916, 3.97, 7.732], [5.084, 0.614, 13.627], [6.489, 1.06, 11.388], [9.313, 2.744, 8.908], [2.643, 5.38, 12.352], [0.502, 9.185, 8.347], [6.519, 2.698, 16.359], [4.731, 2.999, 22.815], [2.255, 1.244, 24.573], [5.064, 4.749, 24.627], [10.314, 1.242, 24.628], [2.255, 4.746, 24.574], [5.855, 6.505, 18.595], [9.784, 4.937, 19.412], [3.621, 8.246, 23.1], [7.504, 8.248, 24.572], [6.209, 6.495, 24.202], [0.957, 2.991, 24.203], [4.731, -0.503, 22.816], [2.203, 6.497, 22.614], [0.956, 6.493, 24.202], [4.525, 8.1, 16.947], [9.075, 3.297, 15.195], [0.96, -0.508, 24.203], [8.872, 8.245, 23.1], [0.326, -0.273, 19.481], [5.534, 3.038, 18.877], [9.984, -0.506, 22.815], [5.712, 1.33, 17.786], [7.454, 6.492, 22.615], [2.867, 1.233, 20.817], [2.255, 8.244, 24.573], [0.916, 8.222, 20.869], [7.505, 4.748, 24.574], [10.159, 4.624, 17.41], [3.423, 8.308, 20.907], [7.09, 2.893, 20.457], [7.326, 1.31, 18.935], [6.081, 8.273, 20.551], [1.982, 6.498, 20.515], [2.16, 3.101, 20.509], [3.62, 4.748, 23.1], [6.206, -0.505, 24.202], [5.063, 8.245, 24.627], [7.501, 1.244, 24.572], [4.579, 8.235, 19.144], [9.935, 8.243, 19.442], [10.314, 4.743, 24.625], [2.204, 2.996, 22.617], [6.092, 4.816, 20.595], [8.87, 1.242, 23.101], [8.871, 4.743, 23.1], [5.061, 1.249, 24.628], [8.622, 8.216, 21.0], [0.587, 6.55, 19.105], [3.375, 6.484, 19.089], [9.981, 2.991, 22.816], [8.704, 1.136, 20.941], [3.621, 1.248, 23.1], [7.453, -0.505, 22.616], [0.854, 2.244, 18.875], [6.206, 2.997, 24.204], [9.443, 1.206, 19.0], [7.451, 2.997, 22.617], [8.567, 4.865, 21.034], [2.204, -0.502, 22.615], [9.982, 6.494, 22.813], [7.235, 6.568, 20.527], [7.531, 1.472, 13.81], [3.447, 4.656, 20.933], [6.98, -0.29, 20.474], [2.891, 9.396, 18.577], [4.732, 6.497, 22.814], [10.314, 8.243, 24.627], [2.074, -0.622, 20.427], [0.849, 4.602, 20.67], [4.664, 4.851, 19.187], [6.017, 1.309, 21.078], [9.886, 8.262, 17.315], [2.996, 3.679, 18.667], [0.308, 8.169, 15.416], [4.082, 9.165, 12.09], [8.81, 3.161, 19.186], [2.682, 5.733, 13.978], [1.282, 9.624, 16.14], [1.853, 3.74, 15.945], [8.419, -0.814, 18.82], [3.208, 9.588, 16.483], [2.16, 2.42, 17.4], [7.168, 8.102, 16.766], [3.389, 3.95, 12.372], [8.416, 9.476, 16.825], [3.612, 1.128, 17.011], [6.035, 6.768, 14.632], [2.671, 5.44, 15.776], [8.576, 6.542, 19.059], [3.561, 9.585, 14.596], [1.772, 6.938, 16.292], [9.072, 4.979, 16.013], [4.366, 5.356, 16.58], [9.221, 0.961, 16.881], [6.877, 0.209, 16.375], [7.897, 1.822, 15.584], [5.918, 6.74, 16.508], [5.461, -0.401, 18.862]]}, "run_times": ["melt and quench of 2 cells with the learned potential PET-MAD, 64 runs (171 atoms): 2,475 to 5,397 s each on 4 vCPUs (AMD EPYC, Intel Xeon).", "r²SCAN relaxation, 128 runs (171 atoms): 139 to 2,448 s each on 16 vCPUs (AMD EPYC, Intel Xeon).", "HSE06 single point, 4 runs (171 atoms): 484 to 1,053 s each on 16 vCPUs (AMD EPYC, Intel Xeon)."]}